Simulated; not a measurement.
{"formula": "Sr3Ti2MoO9", "space_group": "C2/m", "property": "orbital make-up of the electronic states", "method": {"name": "r²SCAN+U (U = 1.4 eV on Ti and 2.7 eV on Mo), with Löwdin's projections of the states", "program": "our DFT code", "known_error": "In our tests on eleven compounds of Cr to Ni, VASP's U, which acts on other orbitals than our DFT code's, gave the d states 1 to 9 points more of the valence edge, in one made the lowest empty state another band's, and moved the d states' centre up by up to 0.4 eV and the anion's p down by up to 0.6 in the five where those were compared, while another choice of orbitals often changes a share by 10 to 60% of itself."}, "notes": ["Our DFT code projects the states on free atoms' orbitals, made orthogonal by Löwdin's method, and our own script averages over energy, so counts and shares are approximate.", "A shell's centre is the mean energy of the middle 80% of its filled states, over all its element's atoms, and its marks are the means around their 10% and 90% points. Its count includes its share of the bonds, so a formally empty shell has one too.", "What a shell has below the lowest energy that is counted, as in the 2s bands of N, O and F, is left out, so its count can be short.", "Energies are from the valence-band top, and states are counted down to −12 eV. A shell may have gaps between its marks, so its centre is a mean and needn't be a level. Weight in a distant band can pull a mark far out, and the centre too.", "The U lowers the filled states of the shell that it acts on and raises the empty ones, so these figures depend on its size.", "The shares of the highest filled and the lowest empty state are means over any states that are degenerate with them. Those within 0.3 eV can differ, since a flatter band nearby can outweigh that state.", "The rest of the states lies in shells that aren't named, such as most elements' outer s, or in no orbital, as between the atoms. Most metals' empty p shells aren't projected on, so their neighbours' counts and shares take in part of that weight.", "The empty d shell of Sr is projected on for the shares, and not for the counts.", "The d shell of Sr is wide enough to take in part of the neighbours' states, so its weight in the filled states can be too high.", "The remaining notes are on the crystal's structure and ground state.", "The gap in r²SCAN+U may be too narrow, but a U on Mo or W can also open a gap in a crystal that is really a metal.", "r²SCAN+U can choose the wrong magnetic order, or give one to a crystal that really has none.", "With a U, an order of the d orbitals can distort a crystal far more than it really does."], "caution": "The crystal's structure or ground state is in some doubt; see the notes after the results.", "values": {"filled_shells": {"Ti 3d": {"electrons_per_atom": 2.0, "centre_eV": -4.7, "lower_mark_eV": -6.0, "upper_mark_eV": -2.6}, "Mo 4d": {"electrons_per_atom": 3.8, "centre_eV": -4.26, "lower_mark_eV": -6.3, "upper_mark_eV": -0.2}, "O 2p": {"electrons_per_atom": 5.1, "centre_eV": -3.77, "lower_mark_eV": -5.8, "upper_mark_eV": -2.1}}, "shares_within_0.3_eV_of_the_valence_band_top_percent": {"Mo 4d": 48, "O 2p": 40, "Ti 3d": 7, "Sr 4d": 3, "the rest": 2}, "shares_within_0.3_eV_of_the_conduction_band_bottom_percent": {"Mo 4d": 46, "Ti 3d": 43, "O 2p": 8, "Sr 4d": 3, "the rest": 1}, "shares_of_the_highest_filled_state_percent": {"O 2p": 46, "Mo 4d": 46, "Ti 3d": 4, "Sr 4d": 2, "the rest": 2}, "shares_of_the_lowest_empty_state_percent": {"Ti 3d": 47, "Mo 4d": 46, "O 2p": 4, "Sr 4d": 3, "the rest": 1}}, "structure": {"cell": {"a": 9.687, "b": 5.559, "c": 6.848, "beta": 90.68}, "sites": [["Sr", "2a", 0, 0, 0], ["Sr", "4i", 0.3334, 0, 0.6704], ["Ti", "4i", 0.3325, 0, 0.164], ["Mo", "2c", 0, 0, 0.5], ["O", "2b", 0, 0.5, 0], ["O", "4e", 0.25, 0.25, 0], ["O", "4i", 0.1739, 0, 0.3296], ["O", "8j", 0.0809, 0.2522, 0.6713]], "relaxed_in": "r²SCAN+U (U = 1.4 eV on Ti and 2.7 eV on Mo)", "starting_structure": "a calculated one from the Alexandria database"}, "ground_state": {"method": "r²SCAN+U", "program": "our DFT code", "energy_above_hull_meV_per_atom": 7, "magnetic_order": "antiferromagnetic"}, "notes_on_the_results": {"notes": ["The remaining notes are on the crystal's structure and ground state.", "The crystal's relaxation began in space group P-3m1 with 15 atoms in the primitive cell, and didn't keep that symmetry.", "The electrons with a U may settle in several states, and this is the lowest that a search found in this cell."]}, "run_times": {"this_property": ["Our DFT code, r²SCAN+U single point with density of states, 2 runs (30 atoms, 96 k-points, 588-point k-mesh for the density of states, spin-polarised): 2.9 to 3.0 min each on 16 vCPUs (AMD EPYC).", "Of these, the runs added for the analysis of the shells (methods run: r²SCAN+U) used 47 vCPU-minutes.", "Of these, the runs added for the analysis of the band edges (methods run: r²SCAN+U) used 46 vCPU-minutes.", "A calculation may also rest on runs that weren't added for it."]}}